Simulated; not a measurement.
{"formula": "KEuAg2Te4", "space_group": "P4mm", "property": "plasma frequency and Fermi velocity", "method": {"name": "r²SCAN+rVV10", "program": "The DFT code and BoltzTraP2 26.3.1", "known_error": "In our tests on 28 metals, its plasma frequencies missed the measured ones by 13% in the median and were mostly too high, most of all in the magnets Fe and FeSn, at 1.7 and 2.6 times the measured."}, "notes": ["BoltzTraP2 interpolated the bands from 1440 irreducible k-points. The sums over the Fermi surface are at 300 K, without spin–orbit coupling. The plasma frequency is Drude's, unscreened. All electrons are taken to have one mean free path λ, which isn't calculated. Correlations that make electrons heavier are left out.", "These are the figures of the magnetic order that is given, and can change much with that order.", "The remaining notes are on the crystal's structure and ground state.", "r²SCAN puts Eu's filled 4f levels too high, which narrows the gap of a compound of divalent Eu or closes it, and its volume can be 5% too small."], "caution": "Some of these results are doubtful; see the notes after them.", "structure": {"cell": {"a": 4.458, "c": 11.588}, "sites": [["K", "1a", 0, 0, 0], ["Ag", "2c", 0.5, 0, 0.2739], ["Eu", "1b", 0.5, 0.5, 0.53], ["Te", "1a", 0, 0, 0.4416], ["Te", "1b", 0.5, 0.5, 0.1244], ["Te", "2c", 0.5, 0, 0.7484]], "relaxed_in": "r²SCAN+rVV10", "starting_structure": "a calculated one, made by putting other elements into a structure from the Materials Project or the Crystallography Open Database and relaxing it with the learned potential PET-OMat"}, "values": {"plasma_frequency_eV": 3.87, "rms_fermi_velocity_1e5_m_per_s": 5.12, "resistivity_times_mean_free_path_1e-16_ohm_m2": 31.1, "lowest_plasma_frequency_eV": 0.17, "highest_plasma_frequency_eV": 4.73, "resistivity_times_mean_free_path_along_best_axis_1e-16_ohm_m2": 20.9, "resistivity_times_mean_free_path_along_worst_axis_1e-16_ohm_m2": null, "spin_polarisation_of_current_percent": -48}, "ground_state": {"method": "r²SCAN+rVV10", "program": "dft", "energy_above_hull_meV_per_atom": 0, "magnetic_order": "ferromagnetic", "kind_of_order_is_decided_in_this_method": false}, "notes_on_the_results": {"notes": ["The plasma frequency is 4.73 eV in the ab plane and 0.17 along c, with a root mean square of 3.87.", "The resistivity times λ is 20.9 × 10⁻¹⁶ Ω m² in the ab plane and 1400 along c, with a harmonic mean of 31.1. A product of over 999 isn't given as a value, since it is only rough, and the k-mesh's noise can make it far too low.", "The mean plasma frequency is 1.98 eV for the majority spin and 3.32 eV for the minority spin, which add in squares. In these sums the two spins have 0.58 and 0.05 states per eV and atom, with root-mean-square velocities of 2.72 and 16.4 × 10⁵ m/s. With one relaxation time, the current's spin polarisation is 48%, in favour of the minority spin.", "A plasma frequency under 0.2 eV may be mostly the k-mesh's noise.", "The remaining notes are on the crystal's structure and ground state.", "The magnetic order is undecided, since the lowest states are too close to rank with confidence.", "r²SCAN+rVV10 can choose the wrong magnetic order in a metal."]}, "run_times": {"this_property": ["r²SCAN+rVV10 single point with band energies, 11 runs (8 atoms, 512 k-points, spin-polarised): from 28 s (bands at 45 k-points) to 3.3 min (bands at 320 k-points) on 16 vCPUs (Intel Xeon), summing to 15 min.", "BoltzTraP2, band interpolation and Boltzmann transport, 5 runs (8 atoms, 15 bands): from 20 s (105 irreducible k-points) to 33 s (1,440 irreducible k-points) on 4 vCPUs (AMD EPYC), summing to 2.0 min.", "Together these used 4.1 vCPU-hours."]}}